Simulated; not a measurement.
{"material": "amorphous SiO₂/largely crystalline HfO₂ with an oxide layer of 75% Ce and 25% Lu", "family": "dipole layers between amorphous silica and largely crystalline hafnia", "design": {"dopant": "Lu", "codopant": "Ce", "share": 75}, "added_cations_1e14_per_cm2": {"Ce": 5.44, "Lu": 1.81}, "method": "Learned potentials made this structure. NEP89 quenched the two films, and PET-MAD relaxed them, and then, with every mass set to 25 u, melted the middle of the stack at 5000 K, held it at 3200 K for 4.5 ps, cooled it to 1400 K in 9 ps and then to 100 K, and relaxed it. r²SCAN at 500 eV (PAW, Γ point, dipole correction) then relaxed it for up to 12 steps, towards 0.12 eV/Å. Atoms tagged 0 stayed where the potentials put them, and those tagged 2 moved as one body. The undoped stacks' and crystalline oxides' values were calculated beforehand in the DFT code, with the same PAW files. A threshold shift is the vacuum step of a blank, which is the same stack with a layer of HfO₂, less this stack's.", "check_against_measurements": "This method missed its check: for six elements, differences between mean shifts were 0.32 V off, where 0.25 was allowed and predicting no change gives 0.44. That supports a large change's direction, and not its size. The other quantities are unchecked. No measured shift was compared for Ce. No measured shift was compared for Lu.", "limits": "There is no silicon channel, gate metal or fixed charge, and the layer was put at the interface by hand. The potentials have no explicit long-range electrostatics. PET-MAD's energies favour large dipoles more than r²SCAN's do, so it probably exaggerates differences between layers. The slab's free faces can set its gap. The melt's height is fixed by an assumed volume for each oxide, which the added thickness mostly repeats.", "note": "This is one small glass. Its step scatters from glass to glass by 0.6 to 1.2 V, depending on the layer, so only the mean of many is a prediction. A state's shares are as the DFT code divides it among the atoms, and another division would give other shares.", "zero_of_the_shifts": "The blank only adds HfO₂ to HfO₂, which should shift nothing, yet its vacuum step lies 0.26 ± 0.05 V from that of the stack with no layer, for an unknown cause. So the zero of these shifts is unsure by about that much, and those from the blank were mostly more negative than the measured ones.", "threshold_shift_of_all_cells_V": {"mean": -0.427, "standard_error": 0.062, "cells": 127, "mean_from_the_stack_with_no_layer": -0.159}, "r2SCAN": {"vacuum_step_hafnia_less_silica_eV": -1.168, "slab_gap_eV": 1.429, "highest_filled_state_shares": {"O": 0.95, "Si": 0.0, "Hf": 0.05, "Ce": 0.0, "Lu": 0.0}, "lowest_empty_state_shares": {"O": 0.05, "Si": 0.0, "Hf": 0.0, "Ce": 0.95, "Lu": 0.0}, "threshold_shift_V": -0.45, "largest_force_left_eV_per_angstrom": 0.072, "dopants": {"Ce": {"effective_coordination_number": 5.28, "oxygen_bond_angstrom": 2.235, "share_of_its_oxygens_on_Si": 0.32, "share_of_its_oxygens_on_Hf": 0.61}, "Lu": {"effective_coordination_number": 5.54, "oxygen_bond_angstrom": 2.241, "share_of_its_oxygens_on_Si": 0.5, "share_of_its_oxygens_on_Hf": 0.2}}, "Si_O_Si_bridges": 42, "oxygens_on_one_Si": 12, "O_O_bonds": 0}, "structure_from_the_learned_potentials": {"cell_angstrom": [10.5, 10.5, 30.0], "elements": "O O O O O O Si Si O Si Si O Si Si O O O Si O O O O O Si O Si O O O O O O Si O O Si Si Si O Si O O O O Si O O O Si O O Si Si Si O Si O O O Si O Si O O O Si O O O Si O O O Hf O Hf O O Hf O O O O O Hf Hf O O O O O O Hf O Hf O O O O Hf O O O O O O Hf Hf Hf Hf O O Hf O O O Hf Hf O O O Hf O O O Hf Hf Hf O Hf O O O Hf Hf O O Hf O O O O O Hf Ce O Ce Ce O Ce O Lu O O O O O O O O Lu O Ce O O O Ce", "tags": "01001011010111000000111110000110010111011001010100001110001000111111111121122112221212221211211211112221111212112222212221212222212112111211211111111111111111111111111", "positions_angstrom": [[6.141, 8.973, 7.672], [0.984, 1.995, 13.149], [9.391, 1.949, 9.432], [10.166, 5.298, 6.626], [0.957, 7.717, 10.218], [6.963, 2.756, 8.784], [8.361, 3.204, 9.55], [2.552, 8.136, 13.314], [1.742, 6.793, 5.854], [4.513, 8.783, 10.871], [8.683, 5.002, 7.232], [8.769, 0.254, 11.456], [10.356, 1.335, 14.074], [7.277, 1.936, 13.9], [5.403, 3.307, 6.827], [3.148, 7.397, 8.031], [1.824, 9.548, 8.355], [3.17, 6.574, 6.626], [3.683, 3.306, 8.804], [4.172, 9.455, 9.421], [5.456, 9.925, 11.523], [9.945, 10.328, 13.614], [9.785, 5.904, 11.237], [3.795, 3.276, 10.523], [5.072, 7.289, 10.579], [0.199, 6.823, 6.376], [8.494, 9.266, 6.948], [4.538, 7.1, 5.898], [6.724, 8.22, 5.377], [4.521, 1.916, 11.081], [8.12, 5.25, 13.172], [7.877, 6.436, 7.011], [0.592, 8.653, 8.942], [2.365, 3.384, 11.327], [10.077, 9.801, 9.425], [9.028, 0.411, 9.881], [0.163, 7.223, 11.546], [7.409, 8.455, 14.881], [7.638, 0.006, 9.186], [8.357, 5.184, 11.592], [8.496, 9.211, 15.827], [3.407, 5.007, 6.878], [8.854, 4.558, 8.806], [0.669, 4.572, 13.276], [5.357, 8.448, 6.315], [7.097, 5.81, 10.758], [4.016, 9.436, 6.657], [8.924, 2.234, 14.122], [8.147, 7.855, 6.166], [7.968, 3.675, 6.547], [6.979, 1.038, 6.839], [7.304, 10.127, 7.66], [5.251, 0.912, 12.166], [5.553, 5.772, 10.278], [7.634, 9.034, 13.374], [4.506, 4.257, 7.793], [0.11, 7.644, 7.778], [5.345, 5.358, 8.707], [7.04, 0.858, 15.086], [3.329, 9.028, 8.105], [9.567, 7.525, 5.398], [6.842, 2.643, 7.175], [8.342, 3.615, 11.107], [2.186, 9.473, 14.164], [3.32, 8.555, 11.954], [8.935, 9.61, 12.58], [4.677, 4.591, 11.004], [6.77, 1.479, 12.449], [1.725, 5.457, 18.949], [1.734, 3.447, 12.863], [9.565, 8.333, 11.892], [3.209, 7.078, 14.372], [10.341, 3.669, 24.621], [3.274, 9.388, 19.219], [6.827, 5.357, 20.832], [10.339, 10.36, 23.096], [5.09, 9.241, 22.809], [8.558, 5.511, 18.834], [5.112, 6.756, 20.399], [5.089, 6.519, 22.61], [5.09, 3.99, 22.8], [6.837, 3.67, 24.619], [6.747, 10.367, 17.394], [8.589, 9.245, 22.803], [3.389, 4.123, 19.271], [6.839, 5.108, 23.09], [10.342, 6.476, 24.561], [10.337, 1.226, 24.573], [5.068, 5.486, 18.778], [1.588, 9.24, 22.804], [10.332, 5.398, 20.873], [3.404, 5.36, 20.916], [1.588, 7.767, 24.193], [1.59, 0.161, 19.076], [5.095, 1.578, 20.501], [8.59, 3.995, 22.807], [10.38, 2.668, 20.612], [10.295, 7.893, 20.798], [1.499, 8.135, 18.944], [6.724, 9.455, 19.254], [5.097, 1.269, 22.612], [8.589, 6.522, 22.607], [3.336, 8.916, 24.623], [6.808, 7.9, 20.644], [5.081, 8.139, 18.711], [10.166, 5.284, 16.358], [6.844, 4.072, 19.008], [1.589, 2.521, 24.198], [8.56, 6.734, 20.476], [5.089, 7.769, 24.196], [6.816, 0.147, 20.928], [8.646, 0.14, 19.099], [10.341, 5.106, 23.09], [3.34, 6.473, 24.565], [1.594, 6.517, 22.607], [10.338, 8.917, 24.62], [3.339, 10.354, 23.095], [10.403, 9.402, 19.433], [6.838, 6.476, 24.564], [6.84, 8.918, 24.622], [8.59, 1.274, 22.612], [1.642, 1.567, 20.504], [1.591, 3.988, 22.803], [5.662, 5.606, 15.509], [3.34, 3.667, 24.62], [3.34, 5.106, 23.09], [8.588, 7.772, 24.192], [5.091, 2.522, 24.194], [3.342, 1.225, 24.564], [8.632, 1.602, 20.511], [1.585, 1.268, 22.615], [3.372, 7.89, 20.63], [8.607, 8.153, 18.855], [6.84, 10.36, 23.097], [1.57, 6.763, 20.488], [10.356, 0.184, 21.013], [3.291, 0.133, 20.975], [8.59, 2.522, 24.198], [6.898, 2.673, 20.596], [3.364, 2.702, 20.776], [6.844, 1.227, 24.572], [6.453, 3.267, 14.298], [3.132, 9.438, 16.973], [1.39, 9.637, 15.994], [8.572, 0.655, 16.85], [10.338, 9.578, 17.36], [4.907, 0.195, 15.749], [7.915, 4.734, 15.204], [2.917, 3.782, 13.943], [9.571, 7.324, 16.923], [0.324, 1.018, 15.614], [4.5, 3.738, 15.255], [4.568, 0.829, 13.632], [7.152, 3.961, 16.966], [5.852, 8.543, 15.328], [1.229, 7.237, 12.801], [3.177, 5.184, 16.411], [4.286, 1.946, 16.345], [8.003, 6.972, 15.278], [4.95, 0.137, 19.112], [1.534, 5.642, 14.894], [0.836, 7.702, 15.769], [4.474, 6.879, 16.462], [1.776, 2.898, 18.818], [5.073, 2.974, 18.924], [8.619, 2.744, 18.708], [10.428, 4.121, 18.86]]}, "structure_after_r2SCAN": {"cell_angstrom": [10.5, 10.5, 30.0], "elements": "O O O O O O Si Si O Si Si O Si Si O O O Si O O O O O Si O Si O O O O O O Si O O Si Si Si O Si O O O O Si O O O Si O O Si Si Si O Si O O O Si O Si O O O Si O O O Si O O O Hf O Hf O O Hf O O O O O Hf Hf O O O O O O Hf O Hf O O O O Hf O O O O O O Hf Hf Hf Hf O O Hf O O O Hf Hf O O O Hf O O O Hf Hf Hf O Hf O O O Hf Hf O O Hf O O O O O Hf Ce O Ce Ce O Ce O Lu O O O O O O O O Lu O Ce O O O Ce", "tags": "01001011010111000000111110000110010111011001010100001110001000111111111121122112221212221211211211112221111212112222212221212222212112111211211111111111111111111111111", "positions_angstrom": [[6.141, 8.973, 7.672], [0.951, 2.057, 12.893], [9.391, 1.949, 9.432], [10.166, 5.298, 6.626], [0.98, 7.747, 10.222], [6.963, 2.756, 8.784], [8.36, 3.205, 9.548], [2.487, 8.177, 13.24], [1.742, 6.793, 5.854], [4.495, 8.783, 10.861], [8.683, 5.002, 7.232], [8.789, 0.288, 11.437], [10.316, 1.491, 13.866], [7.244, 2.102, 13.639], [5.403, 3.307, 6.827], [3.148, 7.397, 8.031], [1.824, 9.548, 8.355], [3.17, 6.574, 6.626], [3.683, 3.306, 8.804], [4.172, 9.455, 9.421], [5.393, 9.944, 11.539], [9.876, 10.43, 13.619], [9.794, 5.941, 11.104], [3.759, 3.331, 10.49], [5.074, 7.298, 10.591], [0.199, 6.823, 6.376], [8.494, 9.266, 6.948], [4.538, 7.1, 5.898], [6.724, 8.22, 5.377], [4.388, 1.921, 11.01], [8.11, 5.494, 13.04], [7.877, 6.436, 7.011], [0.592, 8.653, 8.942], [2.313, 3.552, 11.232], [10.077, 9.801, 9.425], [9.033, 0.416, 9.861], [0.16, 7.232, 11.516], [7.303, 8.574, 14.764], [7.638, 0.006, 9.186], [8.361, 5.255, 11.482], [8.382, 9.355, 15.688], [3.407, 5.007, 6.878], [8.854, 4.558, 8.806], [0.55, 4.6, 13.245], [5.357, 8.448, 6.315], [7.115, 5.855, 10.635], [4.016, 9.436, 6.657], [8.896, 2.39, 13.869], [8.147, 7.855, 6.166], [7.968, 3.675, 6.547], [6.979, 1.038, 6.839], [7.304, 10.127, 7.66], [5.183, 0.97, 12.074], [5.549, 5.788, 10.261], [7.571, 9.093, 13.253], [4.506, 4.257, 7.793], [0.11, 7.644, 7.778], [5.345, 5.358, 8.707], [7.026, 1.049, 14.85], [3.329, 9.028, 8.105], [9.567, 7.525, 5.398], [6.842, 2.643, 7.175], [8.333, 3.657, 11.102], [2.064, 9.566, 13.949], [3.268, 8.526, 11.884], [8.928, 9.648, 12.554], [4.701, 4.596, 11.0], [6.71, 1.565, 12.229], [1.603, 5.867, 18.616], [1.664, 3.551, 12.75], [9.605, 8.356, 11.945], [3.147, 7.191, 14.359], [10.262, 4.072, 24.304], [3.207, 9.773, 18.952], [6.749, 5.74, 20.517], [10.26, 10.763, 22.778], [5.011, 9.645, 22.491], [8.45, 5.916, 18.477], [5.025, 7.129, 20.108], [5.01, 6.923, 22.292], [5.011, 4.393, 22.482], [6.758, 4.074, 24.301], [6.717, 10.632, 17.134], [8.51, 9.648, 22.486], [3.279, 4.514, 18.839], [6.76, 5.512, 22.772], [10.263, 6.879, 24.244], [10.258, 1.63, 24.255], [5.022, 5.889, 18.436], [1.509, 9.643, 22.487], [10.229, 5.781, 20.546], [3.325, 5.746, 20.548], [1.51, 8.171, 23.876], [1.514, 0.539, 18.764], [4.989, 1.978, 20.183], [8.511, 4.398, 22.49], [10.304, 3.057, 20.317], [10.224, 8.272, 20.508], [1.434, 8.518, 18.661], [6.659, 9.809, 19.012], [5.018, 1.672, 22.294], [8.51, 6.925, 22.289], [3.257, 9.319, 24.306], [6.723, 8.278, 20.388], [5.011, 8.514, 18.441], [10.103, 5.448, 16.17], [6.764, 4.418, 18.732], [1.51, 2.924, 23.88], [8.474, 7.108, 20.178], [5.01, 8.172, 23.878], [6.751, 0.544, 20.62], [8.602, 0.532, 18.79], [10.262, 5.51, 22.772], [3.261, 6.876, 24.248], [1.515, 6.92, 22.29], [10.259, 9.32, 24.303], [3.26, 10.757, 22.778], [10.337, 9.777, 19.165], [6.76, 6.88, 24.247], [6.761, 9.321, 24.304], [8.511, 1.678, 22.295], [1.565, 1.969, 20.181], [1.512, 4.391, 22.486], [5.583, 5.814, 15.231], [3.262, 4.07, 24.303], [3.261, 5.509, 22.773], [8.51, 8.175, 23.874], [5.012, 2.926, 23.877], [3.263, 1.628, 24.247], [8.558, 1.99, 20.21], [1.506, 1.671, 22.297], [3.297, 8.285, 20.352], [8.528, 8.538, 18.607], [6.761, 10.763, 22.779], [1.505, 7.137, 20.179], [10.278, 0.579, 20.704], [3.225, 0.542, 20.657], [8.511, 2.925, 23.881], [6.812, 3.057, 20.305], [3.262, 3.106, 20.404], [6.765, 1.63, 24.255], [6.442, 3.445, 14.017], [3.072, 9.742, 16.723], [1.337, 9.866, 15.771], [8.559, 0.878, 16.554], [10.259, 9.88, 17.078], [4.899, 0.4, 15.666], [7.884, 4.892, 15.026], [2.834, 3.912, 13.838], [9.515, 7.575, 16.745], [0.345, 1.303, 15.401], [4.508, 3.898, 15.068], [4.539, 0.989, 13.552], [6.931, 4.122, 16.691], [5.756, 8.7, 15.206], [1.214, 7.187, 12.779], [3.176, 5.214, 16.396], [4.238, 2.163, 16.182], [7.899, 7.112, 15.212], [4.887, 0.52, 18.791], [1.468, 5.7, 14.828], [0.794, 7.892, 15.658], [4.449, 7.034, 16.324], [1.664, 3.273, 18.473], [4.992, 3.37, 18.626], [8.532, 3.147, 18.433], [10.332, 4.491, 18.575]]}, "run_times": ["melt and quench of 2 cells with the learned potential PET-MAD, 64 runs (167 atoms): 2,022 to 11,481 s each on 4 vCPUs (AMD EPYC, Intel Xeon).", "r²SCAN relaxation, 128 runs (167 atoms): 419 to 11,751 s each on 16 vCPUs (AMD EPYC, Intel Xeon).", "HSE06 single point, 4 runs (167 atoms): 603 to 1,278 s each on 16 vCPUs (AMD EPYC, Intel Xeon)."]}